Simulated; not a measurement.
{"subject": "Diffusion of one Au adatom on Ru(0001) under 3% of biaxial tension", "series": ["Adatoms on Ru(0001) under 3% of biaxial tension, in which the adatom changes", "Au adatoms on Ru(0001), under strain, in which the biaxial strain changes"], "substrate": "The cell has Ru₆₄ and one adatom, in 11.11 × 11.11 Å at 60°, and is 21.9 Å high. It was cut from the hcp crystal (a = 2.697 Å in r²SCAN+rVV10, and r²SCAN+rVV10's c/a of 1.577), with close-packed rows along x, and its lowest 32 atoms are held. The clean slab was relaxed in each semilocal method, also from one random shake, which found nothing lower by over 0.02 eV. No other reconstruction was tried, whatever the real face does.", "method": {"r²SCAN+rVV10": "Plane-wave PAW in the DFT code, with a cutoff of 450 eV (the middle of a smooth one), 3 × 3 k-points centred on Γ, Gaussian smearing of 0.15 eV extrapolated to zero, and a dipole correction. Sites and saddles were run without spin, unless a test of each found a lower magnetic state. Each site and saddle is converged to 0.03 eV/Å on DFT's own forces, and each saddle's DFT curvature along its path is negative or nearly zero, unless a doubt says otherwise. Forces had an SCF tolerance of 1e-6 eV an atom, which is looser than the default. Each energy had the default, and the program's search for lower electronic states.", "PBEsol": "Converged in the same way at its own lattice constant (-0.2%), with a cutoff of 420 eV. Its points began at r²SCAN+rVV10's, and it had no search of its own for other sites or paths.", "RPBE": "Converged in the same way at its own lattice constant (+1.4%), with a cutoff of 420 eV. Its points began at r²SCAN+rVV10's, and it had no search of its own for other sites or paths.", "search": "The learned potential PET-MAD-S v1.6.0, corrected to this case's 11 r²SCAN+rVV10 points, proposed the structures. From 6 unlike places it found 2 sites and traced 2 paths between sites, and 4 exchanges with one surface atom, of which DFT followed the lowest if it came within about 0.6 eV of the hops. Every energy here is DFT's, but which sites a saddle joins, and the stability of each point in other directions, rest on that corrected potential. An exchange that DFT didn't follow can still end far below the adatom's lowest site.", "left_out": "The energies have no zero-point or thermal part, and no spin–orbit coupling. The cell is neutral, and the surface has no defects but those named."}, "known_errors": ["No measurement on a strained, capped, alloyed or partly covered metal was compared. Against 87 measured barriers on flat faces, mostly of metals, r²SCAN+rVV10's median error is 26% (0.08 eV), more often too high than too low, which misses our mark of 20%. Between cases that share an adatom or a substrate and differ by over 0.1 eV, it has the right order in 169 of 186 pairs, with a mean error of 47% of the mean difference. The measurements have errors too, and those of different laboratories sometimes differ severalfold. On the 67 that all three have, the median errors are 25% in r²SCAN+rVV10, 26% in PBEsol and 19% in RPBE.", "Against 26 measured adsorption energies of metal atoms, nearly all on metals, r²SCAN+rVV10's median error is 26% (0.53 eV; always guessing the measured median gives 15%), and it binds too strongly in 21. That misses our mark of 10%.", "A harder search from other starts, begun on another potential, was made for 24 random cases of this sort. It changed none of 31 barriers by over 0.03 eV, and 2 more had a value in only one of the searches. Rearranged structures are only met by chance, and it met one over 0.1 eV below the usual search's lowest in 1 of those cases. In one its lowest site was 1.6 eV (20%) higher.", "In 15 random cases on flat metals, two more layers with a finer k-mesh and more vacuum changed barriers by a mean of 0.01 eV (2% of their mean size) and at most 0.03 eV, and adsorption energies by a mean of 0.04 eV (1% or less of their mean size) and at most 0.14 eV. In 1 case the larger cell gave no barrier. In one more the two cells' lowest sites were unlike structures, 2.8 eV apart.", "In 11 random cases on flat metals, a wider cell changed barriers by a mean of 0.01 eV (3% of their mean size) and at most 0.07 eV, and adsorption energies by a mean of 0.04 eV (1% of their mean size) and at most 0.11 eV. In one more the two cells' lowest sites were unlike structures, 1.1 eV apart."], "meanings": "An adsorption energy is from the clean slab and the free atom, and is negative where the atom binds. A barrier for hopping is the highest saddle on the lowest route that was found from the adatom's lowest site to a copy of it, less that site's energy. A structure counts as rearranged, and not as a site, if an atom of the slab has left its place, or if the adatom lies over 2 Å below where it would touch the slab from above (by covalent radii).", "energies_eV": {"barrier for hopping, in the easiest direction": {"r²SCAN+rVV10": 0.122, "PBEsol": 0.13, "RPBE": 0.097}, "adsorption energy": {"r²SCAN+rVV10": -3.827, "PBEsol": -3.75, "RPBE": -2.817}}, "agreement_between_methods": ["The barrier for hopping spans 0.033 eV among these 3 methods, or 28% of their mean size.", "The adsorption energy spans 1.010 eV among these 3 methods, or 29% of their mean size.", "They agree on the sign of each energy that more than one of them gives."], "rates_per_second": {"about": "At 25, 100, 250 and 400 °C, for crossing one copy of that saddle from the site that its barrier counts from, by transition-state theory with no tunnelling or recrossing. Every method takes r²SCAN+rVV10's prefactors, which treat the adatom alone, on a held slab, as a quantum harmonic oscillator. The prefactors haven't been checked against measurements, and an error of 0.1 eV in a barrier changes a rate 49-fold at 25 °C and 5.6-fold at 400 °C.", "hopping, in the easiest direction": {"prefactor": "1.1e12, 1.1e12, 1.1e12, 1.1e12 (from vibrations of 1.4, 1.4 and 3.5 THz at the site, and 1.8 and 3.6 THz across the saddle)", "note": "The barrier is under 3 kT from 250 °C in r²SCAN+rVV10, PBEsol and RPBE. The motion is then no longer by separate hops, and the rate is only a scale.", "r²SCAN+rVV10": "9.5e9, 2.5e10, 7.3e10, 1.3e11", "PBEsol": "7.0e9, 1.9e10, 6.1e10, 1.2e11", "RPBE": "2.5e10, 5.4e10, 1.3e11, 2.1e11", "fastest_over_slowest": "3.6, 2.8, 2.1, 1.8"}}, "routes_in_r²SCAN+rVV10": {"barrier for hopping, in the easiest direction": "Routes of this height span the whole plane. On the corrected potential one of them has 2 moves, of 1.6 and 1.6 Å, and advances by (-1.4, 2.4) Å."}, "sites_and_saddles_in_r²SCAN+rVV10": {"lowest site": {"place": "an hcp hollow (above an atom of the second layer)", "nearest_neighbours_A": "3 Ru at 2.68", "height_over_the_clean_slab's_outermost_atom_A": 2.13, "most_displaced_atom_of_the_slab": "Ru, by 0.04 Å", "adatom's_Bader_charge_e": -0.3, "adatom's_Hirshfeld_moment_muB": 0.0, "change_in_the_work_function_eV": -0.15, "atoms_around_the_adatom_A": "Au 0.00 0.00 0.00; Ru 0.00 1.64 -2.12; Ru -1.42 -0.82 -2.12; Ru 1.42 -0.82 -2.12; Ru -2.79 1.61 -2.12; Ru 2.79 1.61 -2.12; Ru 0.00 -3.22 -2.12; Ru 0.00 0.00 -4.14"}, "saddle of the hop": {"energy_over_the_lowest_site_eV": 0.122, "place": "a bridge", "nearest_neighbours_A": "2 Ru at 2.62", "height_over_the_clean_slab's_outermost_atom_A": 2.17, "most_displaced_atom_of_the_slab": "Ru, by 0.05 Å", "adatom's_Bader_charge_e": -0.3, "adatom's_Hirshfeld_moment_muB": 0.0, "change_in_the_work_function_eV": -0.15, "adatom's_rough_share_of_the_motion_along_the_path": 0.99, "atoms_around_the_adatom_A": "Au 0.00 0.00 0.00; Ru -0.67 -1.27 -2.19; Ru 0.76 1.21 -2.19; Ru -2.01 1.16 -2.15; Ru 2.11 -1.22 -2.15; Ru -3.43 -1.24 -2.17; Ru -0.64 3.59 -2.17; Ru 0.75 -0.43 -4.19"}, "other site 1": {"energy_over_the_lowest_site_eV": 0.039, "place": "an fcc hollow (above no atom of the second layer)", "nearest_neighbours_A": "3 Ru at 2.70", "height_over_the_clean_slab's_outermost_atom_A": 2.17, "most_displaced_atom_of_the_slab": "Ru, by 0.02 Å", "adatom's_Bader_charge_e": -0.3, "adatom's_Hirshfeld_moment_muB": 0.0, "change_in_the_work_function_eV": -0.16, "atoms_around_the_adatom_A": "Au 0.00 0.00 0.00; Ru 0.00 -1.61 -2.17; Ru -1.40 0.81 -2.17; Ru 1.40 0.81 -2.17; Ru -2.78 -1.61 -2.16; Ru 2.78 -1.61 -2.16; Ru 0.00 3.21 -2.16"}}, "clean_surface": {"work_function_eV": {"r²SCAN+rVV10": 4.99, "PBEsol": 5.04, "RPBE": 4.7}, "top_layer's_d_band_centre_from_the_Fermi_level_eV": {"r²SCAN+rVV10": {"Ru": -1.47}}}, "free_atom": {"moment_muB": {"r²SCAN+rVV10": 1.0, "PBEsol": 1.0, "RPBE": 1.0}}, "run_times": ["r²SCAN+rVV10 relaxation of a bulk metal in the DFT code (2 atoms): 12 s on 8 vCPUs (AMD EPYC).", "r²SCAN+rVV10 relaxation of a clean slab (64 atoms): 934 s on 16 vCPUs (AMD EPYC).", "search for sites and paths on the learned potential PET-MAD-S v1.6.0 (65 atoms): 178 s on 8 vCPUs (AMD EPYC).", "r²SCAN+rVV10 single points that steer the search in the DFT code, 2 runs (65 atoms): 51 to 150 s each on 16 vCPUs (AMD EPYC).", "search for sites and paths on the learned potential PET-MAD-S v1.6.0, corrected to the DFT points so far, 2 runs (65 atoms): 176 to 287 s each on 8 vCPUs (AMD EPYC).", "r²SCAN+rVV10 points that settle a minimum, and its search for lower states, in the DFT code, 2 runs (65 atoms): 1,262 to 3,927 s each on 16 vCPUs (AMD EPYC, Intel Xeon).", "r²SCAN+rVV10 points that settle a saddle, and its search for lower states, in the DFT code (65 atoms): 2,487 s on 16 vCPUs (Intel Xeon).", "r²SCAN+rVV10 single point of a clean slab, with the search for lower states, in the DFT code (64 atoms): 1,175 s on 16 vCPUs (AMD EPYC).", "r²SCAN+rVV10 states of a free atom in the DFT code (1 atoms): 21 s on 8 vCPUs (AMD EPYC).", "r²SCAN+rVV10 single points for the adatom's vibrations in the DFT code, 2 runs (65 atoms): 379 to 422 s each on 16 vCPUs (AMD EPYC 9755, Intel Xeon Platinum 8488C).", "PBEsol relaxation of a bulk metal in the DFT code (2 atoms): 8 s on 8 vCPUs (AMD EPYC).", "PBEsol relaxation of a clean slab, 2 runs (64 atoms): 25 to 280 s each on 16 vCPUs (AMD EPYC).", "PBEsol single point of a clean slab, with the search for lower states, in the DFT code (64 atoms): 391 s on 16 vCPUs (AMD EPYC).", "PBEsol states of a free atom in the DFT code (1 atoms): 10 s on 8 vCPUs (AMD EPYC).", "PBEsol points that settle a minimum, and its search for lower states, in the DFT code, 2 runs (65 atoms): 337 to 388 s each on 16 vCPUs (Intel Xeon).", "PBEsol points that settle a saddle, and its search for lower states, in the DFT code (65 atoms): 416 s on 16 vCPUs (Intel Xeon).", "RPBE relaxation of a bulk metal in the DFT code (2 atoms): 8 s on 8 vCPUs (AMD EPYC).", "RPBE relaxation of a clean slab, 2 runs (64 atoms): 18 to 343 s each on 16 vCPUs (AMD EPYC).", "RPBE single point of a clean slab, with the search for lower states, in the DFT code (64 atoms): 341 s on 16 vCPUs (AMD EPYC).", "RPBE states of a free atom in the DFT code (1 atoms): 9 s on 8 vCPUs (AMD EPYC).", "RPBE points that settle a minimum, and its search for lower states, in the DFT code, 2 runs (65 atoms): 398 to 459 s each on 16 vCPUs (Intel Xeon).", "RPBE points that settle a saddle, and its search for lower states, in the DFT code (65 atoms): 377 s on 16 vCPUs (Intel Xeon)."]}